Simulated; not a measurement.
{"formula": "BaMn2CmO5", "space_group": "P4/mmm", "property": "magnetic ground state among collinear orders", "method": {"name": "r²SCAN+U (U = 1.7 eV on Mn)", "program": "dft", "known_error": "On oxides and halides with a U in our tests, it told rightly whether a magnet has a net moment or is an antiferromagnet in 158 of 184, missed measured ordered moments by 0.3 μB on average, and gave an order to 10 of 11 that really have none."}, "notes": ["The moments are spins alone, and a site's is that within a sphere whose radius is about 0.4 of its atom's shortest bond.", "The values with spin–orbit coupling rest on a further run, with no atom moved and the spins started along c. All the others leave it out.", "The polarisation is averaged over about 0.1 eV.", "Moments that are too large can reverse the polarisation's sign, as they do in iron.", "Nearly all the compounds of Cm from which the hull is built are copies of like elements' compounds, so a missing competing phase is likelier than usual."], "caution": "Some of these results are doubtful; see the notes after them.", "structure": {"cell": {"a": 3.974, "c": 7.681}, "sites": [["Ba", "1a", 0, 0, 0], ["Mn", "2h", 0.5, 0.5, 0.263], ["Cm", "1b", 0, 0, 0.5], ["O", "1c", 0.5, 0.5, 0], ["O", "4i", 0, 0.5, 0.3071]], "relaxed_in": "r²SCAN+U (U = 1.7 eV on Mn)", "starting_structure": "a guess, made by putting other elements into another crystal's structure, with its cell estimated from like compounds, by learned potentials and a fit to DFT's volumes"}, "values": {"magnetic_order": "ferrimagnetic", "kind_of_order_is_decided_in_this_method": false, "net_moment_μB_per_formula_unit": 6.96, "magnetisation_T": 0.67, "site_moments_μB": {"Mn": [3.69, -3.69], "Cm": 6.5}, "spin_polarisation_at_fermi_level_percent": 6, "with_spin_orbit": {"sizes_of_spin_moments_μB": {"Mn": 3.69, "Cm": 6.32}, "net_spin_moment_μB_per_formula_unit": 6.8}, "without_it_on_the_same_k_points": {"sizes_of_spin_moments_μB": {"Mn": 3.69, "Cm": 6.5}, "net_spin_moment_μB_per_formula_unit": 6.97}, "list_of_orders": [{"order": "the ground state's order (spins opposed in half of the Cm–Mn pairs at 3.37 Å, none of the Mn–Mn pairs at 3.98 Å and all at 4.07 Å)", "energy_meV_per_magnetic_atom": -73}, {"order": "spins opposed in all of the Cm–Mn pairs at 3.37 Å, none of the Mn–Mn pairs at 3.98 Å and all at 4.07 Å", "energy_meV_per_magnetic_atom": -69}, {"order": "spins opposed in half of the Cm–Mn pairs at 3.37 Å, none of the Mn–Mn pairs at 3.98 Å and none at 4.07 Å", "energy_meV_per_magnetic_atom": -47}, {"order": "Cm opposed to Mn (spins opposed in all of the Cm–Mn pairs at 3.37 Å, none of the Mn–Mn pairs at 3.98 Å and none at 4.07 Å)", "energy_meV_per_magnetic_atom": -42}, {"order": "parallel spins", "energy_meV_per_magnetic_atom": 0}, {"order": "spins opposed in half of the Cm–Mn pairs at 3.37 Å, all of the Mn–Mn pairs at 3.98 Å and all at 4.07 Å", "energy_meV_per_magnetic_atom": 84}]}, "ground_state": {"method": "r²SCAN+U", "program": "dft", "energy_above_hull_meV_per_atom": 0}, "notes_on_the_results": {"notes": ["By their coarse meshes of k-points, the list's energies can be several meV off.", "The magnetic order is undecided, since most of the net moment is that of Cm spins, alone or in chains or layers, on which the other spins' couplings largely cancel, and no order was obtained that differs only in that these alternate. The values are for the one that ends lowest. Spins are opposed in half of the Cm–Mn pairs at 3.35 Å and in all of the Mn–Mn pairs at 3.64 Å. The pairs that O bridges at over 140° are Mn–O–Mn at 3.97 Å (161°), all parallel; and Mn–O–Mn at 4.04 Å (180°), all opposed.", "This is the lowest state found from 14 collinear starts. The list's distances and energies, per Mn or Cm atom, are from rougher runs with fewer k-points, on the structure relaxed from parallel spins. With the two compared states relaxed and with the full k-points, this state lies 77 meV per Mn or Cm atom below parallel spins. The list leaves out further states, from −29 up.", "In its magnetic order, a distortion shifts atoms by up to 0.01 Å, which is averaged out in the structure that is given.", "The electrons with a U may settle in several states, and this is the lowest that a search found in this cell.", "The crystal comes out as a metal with its U, which suits insulators: a U favours moments, and an order of charges or orbitals that would open a gap can be missed."]}}